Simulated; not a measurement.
{"formula": "AuSn2Te", "space_group": "R-3m", "property": "plasma frequency and Fermi velocity", "method": {"name": "r²SCAN+rVV10", "program": "The DFT code and BoltzTraP2 26.3.1", "known_error": "In our tests on 28 metals, its plasma frequencies missed the measured ones by 13% in the median and were mostly too high, most of all in the magnets Fe and FeSn, at 1.7 and 2.6 times the measured."}, "notes": ["BoltzTraP2 interpolated the bands from 512 irreducible k-points. The sums over the Fermi surface are at 300 K, without spin–orbit coupling. The plasma frequency is Drude's, unscreened. All electrons are taken to have one mean free path λ, which isn't calculated. Correlations that make electrons heavier are left out."], "values": {"plasma_frequency_eV": 7.56, "rms_fermi_velocity_1e5_m_per_s": 11.9, "resistivity_times_mean_free_path_1e-16_ohm_m2": 10.6, "lowest_plasma_frequency_eV": 7.32, "highest_plasma_frequency_eV": 8.02, "resistivity_times_mean_free_path_along_best_axis_1e-16_ohm_m2": 9.52, "resistivity_times_mean_free_path_along_worst_axis_1e-16_ohm_m2": 11.2}, "structure": {"cell": {"a": 4.178, "c": 20.769}, "sites": [["Au", "3a", 0, 0, 0], ["Sn", "6c", 0, 0, 0.2626], ["Te", "3b", 0, 0, 0.5]], "relaxed_in": "r²SCAN+rVV10", "starting_structure": "a calculated one from the Alexandria database"}, "ground_state": {"method": "r²SCAN+rVV10", "program": "dft", "energy_above_hull_meV_per_atom": 46, "magnetic_order": "none"}, "notes_on_the_results": {"notes": ["The plasma frequency is 7.32 eV in the ab plane and 8.02 along c, with a root mean square of 7.56. On their own k-mesh, these sums have 0.41 states per eV and atom at the Fermi level.", "The resistivity times λ is 11.2 × 10⁻¹⁶ Ω m² in the ab plane and 9.52 along c, with a harmonic mean of 10.6."]}, "run_times": {"this_property": ["r²SCAN+rVV10 single point with band energies, 2 runs (4 atoms, 500 k-points): 9 s (bands at 213 k-points) and 11 s (bands at 98 k-points) on 4 vCPUs (AMD EPYC).", "r²SCAN+rVV10 single point with band energies, 3 runs (4 atoms, 500 k-points): from 6 s (bands at 320 k-points) to 8 s (bands at 512 k-points) on 16 vCPUs (AMD EPYC), summing to 20 s.", "BoltzTraP2, band interpolation and Boltzmann transport, 3 runs (4 atoms, 4 bands): from 11 s (213 irreducible k-points) to 14 s (512 irreducible k-points) on 4 vCPUs (AMD EPYC), summing to 39 s.", "Together these used 9.3 vCPU-minutes."]}}